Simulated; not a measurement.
{"formula": "Rb2Mg(H2P2O7)2·2H2O", "space_group": "P-1", "property": "spin–orbit splittings at the band edges", "method": {"name": "r²SCAN with spin–orbit coupling", "program": "dft", "known_error": "In our tests on 11 semiconductors with no atom heavier than tellurium, r²SCAN's split-off energies were typically 5% under the measured ones (in Carrier and Wei, arXiv:cond-mat/0403409), while its gaps are usually too narrow, and its spin splittings have had only one test against measurement (Sakano et al., arXiv:1205.3005)."}, "notes": ["The bands, and so the gap, were made self-consistent with spin–orbit coupling, with no atom moved.", "The crystal has an inversion, which with time reversal keeps every level twofold, so no band's spins are split.", "Coordinates of k are in the reciprocal axes of the conventional cell.", "The remaining notes are on the crystal's structure and ground state.", "The gap in r²SCAN is typically 20 to 30% too narrow, by our tests."], "values": {"r²SCAN_gap_without_the_coupling_eV": 6.14, "r²SCAN_gap_with_the_coupling_eV": 6.14, "valence_top_at": "near k = (0.25, −0.33, 0.5)", "conduction_bottom_at": "Γ", "valence_spin_splitting_meV": 0, "valence_spin_splitting_coefficient_α_eV_Å": 0, "conduction_spin_splitting_meV": 0, "conduction_spin_splitting_coefficient_α_eV_Å": 0}, "structure": {"cell": {"a": 6.925, "b": 7.403, "c": 7.76, "alpha": 81.58, "beta": 70.35, "gamma": 85.1}, "sites": [["Rb", "2i", 0.3979, 0.7763, 0.2114], ["Mg", "1a", 0, 0, 0], ["H", "2i", 0.1233, 0.1852, 0.6459], ["H", "2i", 0.121, 0.3185, 0.7877], ["H", "2i", 0.2411, 0.4611, 0.0389], ["H", "2i", 0.4231, 0.2338, 0.4165], ["P", "2i", 0.1548, 0.2328, 0.2563], ["P", "2i", 0.2618, 0.6919, 0.7456], ["O", "2i", 0.0626, 0.2073, 0.7749], ["O", "2i", 0.087, 0.7273, 0.6473], ["O", "2i", 0.1857, 0.1136, 0.1078], ["O", "2i", 0.2339, 0.1564, 0.411], ["O", "2i", 0.2418, 0.4983, 0.842], ["O", "2i", 0.2504, 0.4231, 0.1686], ["O", "2i", 0.2469, 0.8373, 0.8654], ["O", "2i", 0.4551, 0.7088, 0.5689]], "relaxed_in": "r²SCAN", "starting_structure": "a calculated one from the Materials Project"}, "ground_state": {"method": "r²SCAN", "program": "dft", "energy_above_hull_meV_per_atom": 0, "magnetic_order": "none"}, "notes_on_the_results": {"notes": ["Without the coupling, neither edge is a threefold level that lies clear of the other bands, so no split-off energy is given."]}, "run_times": {"this_property": ["r²SCAN+SOC single point with band energies (31 atoms, 36 k-points, with a search for the band edges over many further k-points): 24 s on 16 vCPUs (AMD EPYC)."]}}